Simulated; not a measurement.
{"formula": "Y6Au2Se", "space_group": "P2_1/c", "property": "relaxed structure and formation energy", "method": {"name": "r²SCAN", "program": "our DFT code", "known_error": "On alloys and other crystals with few anions or none in our tests, it missed measured formation enthalpies by 0.05 eV per atom and volumes by 1.5% on average. Its competing phases and elements may have used any of our builds. Put on one zero, their energies agreed within 0.13 meV per atom in nine of ten, but about one magnetic run in fifty ended in another state."}, "notes": ["A learned potential took the relaxation's first steps, and DFT finished it. No distortion of lower symmetry was looked for, except any that an order of spins or orbitals brings, so the crystal may be unstable against one.", "The values with spin–orbit coupling rest on a further run, with no atom moved and the spins started along c. All the others leave it out. In our tests on six compounds, our DFT code and VASP differed by 0.01 eV per atom on average in the coupling's effect on the formation energy.", "The hull is built from a list of measured and predicted phases of these elements, in the same method. Most of those were relaxed by a learned potential and then loosely by DFT, which in a few left the potential's cell as it was.", "In our tests the cohesive energies of 22 transition metals missed by 0.4 eV per atom on average, and a compound carries its elements' errors in proportion.", "The states at the Fermi level are averaged over about 0.1 eV.", "A label such as Y1 counts that element's sites, in the structure's order.", "The formation energy is relative to hcp Y (ferromagnetic in r²SCAN, unlike the real metal; the moments lower that metal by about 40 meV per Y atom), fcc Au and trigonal Se.", "Our list of phases has no other structure of this formula, so none was compared."], "caution": "Some of these results are doubtful; see the notes after them.", "values": {"formation_energy_eV_per_atom": -0.876, "energy_above_hull_meV_per_atom": 49, "cohesive_energy_eV_per_atom": 4.66, "band_gap_eV": 0.0, "states_at_fermi_level_per_eV_per_atom": 0.76, "unenhanced_sommerfeld_coefficient_mJ_per_K2_per_mol_of_atoms": 1.8, "density_g_per_cm3": 6.63, "volume_Å3_per_atom": 28.01, "magnetic_order": "ferromagnetic", "kind_of_order_is_decided_in_this_method": false, "net_moment_μB_per_formula_unit": 1.45, "formation_energy_with_spin_orbit_eV_per_atom": -0.899, "band_gap_with_spin_orbit_eV": 0.0, "states_at_fermi_level_with_spin_orbit_per_eV_per_atom": 0.73, "dimensions_of_bonding": 3, "is_polar": false, "nearest_neighbours_Å": {"Y–Se": 2.8, "Y–Au": 2.94}, "neighbours": {"Y1": "1 Se at 2.82 Å, 2 Au at 2.94 and 2.95 Å and 5 Y at 3.66 to 3.89 Å", "Y2": "1 Se at 2.84 Å, 2 Au at 2.95 and 3.01 Å and 8 Y at 3.61 to 3.92 Å [1 more Au at 3.85 Å]", "Y3": "1 Se at 2.80 Å, 3 Au (1 at 2.95, 1 at 3.01 and 1 at 3.46 Å) and 7 Y at 3.61 to 3.88 Å", "Au": "7 Y (6 at 2.94 to 3.01 and 1 at 3.46 Å)", "Se": "6 Y (2 at 2.80, 2 at 2.82 and 2 at 2.84 Å) [SeY₆ octahedron]"}, "lowest_mixture_of_other_formulas": [{"formula": "Y2Au", "space_group": "Pnma", "share_of_atoms": 0.6, "formation_energy_eV_per_atom": -0.709, "structure_is_from": "the Materials Project"}, {"formula": "Y6AuSe5", "space_group": "C2/m", "share_of_atoms": 0.267, "formation_energy_eV_per_atom": -1.874, "structure_is_from": "Alexandria"}, {"formula": "Y", "share_of_atoms": 0.133}], "energy_above_that_mixture_meV_per_atom": 49}, "structure": {"cell": {"a": 6.623, "b": 7.413, "c": 11.962, "beta": 120.84}, "sites": [["Y", "4e", 0.1066, 0.0399, 0.2593], ["Y", "4e", 0.2425, 0.6658, 0.0685], ["Y", "4e", 0.4085, 0.1968, 0.0699], ["Au", "4e", 0.3252, 0.1121, 0.7645], ["Se", "2a", 0, 0, 0]], "relaxed_in": "r²SCAN", "before_relaxation": {"source": "a calculated one from the Alexandria database", "space_group": "P2_1/c", "cell": {"a": 6.614, "b": 7.403, "c": 11.996, "beta": 120.67}, "sites": [["Y", "4e", 0.1065, 0.0344, 0.259], ["Y", "4e", 0.2393, 0.6645, 0.0691], ["Y", "4e", 0.4079, 0.1981, 0.0656], ["Au", "4e", 0.33, 0.1141, 0.7654], ["Se", "2a", 0, 0, 0]]}}, "notes_on_the_results": {"notes": ["A rougher run with slight opposed spins ended close enough in energy to parallel spins that those may not be the lowest, so the kind of order isn't decided.", "DFT often gives a metal weak moments that the real one lacks, so this one's may not be real."]}, "run_times": {"relaxation_and_ground_state": ["The learned potential PET-MAD, first guess at the structure, which DFT may not use (18 atoms): 14 s on 4 vCPUs (AMD EPYC).", "Our DFT code, r²SCAN single point (18 atoms, 24 k-points, spin-polarised): 84 s on 4 vCPUs (Intel Xeon).", "Our DFT code, r²SCAN single point, 13 runs (18 atoms): from 7 s (72 k-points, light settings) to 99 s (180 k-points, spin-polarised) on 16 vCPUs, summing to 9.9 min.", "Our DFT code, r²SCAN relaxation, 2 runs (18 atoms, 80 k-points): 18 s (6 steps) and 95 s (spin-polarised, 5 steps) on 16 vCPUs.", "Our DFT code, r²SCAN single point with band energies (18 atoms, 180 k-points, bands at 162 k-points, spin-polarised): 2.4 min on 16 vCPUs (Intel Xeon).", "Our DFT code, r²SCAN single point with density of states (18 atoms, 40 k-points, 320-point k-mesh for the density of states, spin-polarised): 65 s on 16 vCPUs (Intel Xeon).", "Our DFT code, r²SCAN+SOC single point with density of states (18 atoms, 40 k-points, 320-point k-mesh for the density of states): 4.7 min on 16 vCPUs (Intel Xeon).", "Together these used 5.4 vCPU-hours."]}}